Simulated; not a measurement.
{"material": "amorphous SiO₂/largely crystalline HfO₂ with an oxide layer of 50% Be and 50% Ra", "family": "dipole layers between amorphous silica and largely crystalline hafnia", "design": {"dopant": "Ra", "codopant": "Be", "share": 50}, "added_cations_1e14_per_cm2": {"Be": 3.63, "Ra": 3.63}, "method": "Learned potentials made this structure. NEP89 quenched the two films, and PET-MAD relaxed them, and then, with every mass set to 25 u, melted the middle of the stack at 5000 K, held it at 3200 K for 4.5 ps, cooled it to 1400 K in 9 ps and then to 100 K, and relaxed it. r²SCAN in our DFT code at 500 eV (PAW, Γ point, dipole correction) then relaxed it for up to 12 steps, towards 0.12 eV/Å. Atoms tagged 0 stayed where the potentials put them, and those tagged 2 moved as one body. The undoped stacks' and crystalline oxides' values were calculated beforehand in our DFT code, with the same PAW files. A threshold shift is the vacuum step of a blank, which is the same stack with a layer of HfO₂, less this stack's.", "check_against_measurements": {"summary": "This method missed its check against measured shifts twice. At first, against the stack with no layer, only three of La, Al, Y, Mg and Sc had the right sign, where four were asked. The blank was brought in after that, and Ti, Ta, Sr and three lanthanides were tried, the last with Y standing in for them in the melt. Differences between layers were then 0.32 V off (root mean square), where 0.25 was allowed and predicting no change gives 0.44. Against the blank, ten of the 11 shifts were too negative, and two of the three measured as positive weren't reproduced. The most negative shift was about twice the largest reported for it, and for the four new elements with negative measured shifts, differences were no better than predicting none. So the check supports a large change's direction, and not its size. Most measured doses are unknown, and two values are inferred from abstracts. The other elements, and the gap, thickness and energy, are unchecked.", "properties": {"threshold shift": {"bar": "missed, with differences between layers 0.32 V off, where 0.25 was allowed and predicting no change gives 0.44, and two of three measured positive shifts not reproduced", "least_change_taken_as_resolved": "0.75 V"}}}, "limits": "There is no silicon channel, gate metal or fixed charge, and the layer was put at the interface by hand. The potentials have no explicit long-range electrostatics. PET-MAD's energies favour large dipoles more than r²SCAN's do, so it probably exaggerates differences between layers. The slab's free faces can set its gap. The melt's height is fixed by an assumed volume for each oxide, which the added thickness mostly repeats.", "zero_of_the_shifts": "The blank only adds HfO₂ to HfO₂, which should shift nothing, yet its vacuum step lies 0.26 ± 0.05 V from that of the stack with no layer, for an unknown cause. So the zero of these shifts is unsure by about that much, and those from the blank were mostly more negative than the measured ones.", "cells": 128, "threshold_shift_V": {"mean": -0.628, "standard_error": 0.077}, "added_thickness_angstrom": {"mean": 2.416, "standard_error": 0.024}, "slab_gap_r2SCAN_plus_HSE06_opening_eV": {"mean": 4.794, "standard_error": 0.056}, "energy_per_cation_from_crystalline_oxide_eV": {"mean": -0.637, "standard_error": 0.034}, "single_cells_shifts_V": [-0.34, -0.73, -2.04, -1.24, -0.64, -0.68, -0.29, -0.13, -0.38, -0.94, -0.74, 0.29, -1.1, -0.75, -0.92, -1.18, -0.21, -1.14, -0.72, -0.64, -0.8, -1.61, 0.93, -0.56, -0.5, -0.6, -0.62, -1.98, -0.9, -0.05, 3.06, -0.52, -0.85, -0.31, 0.74, -0.5, 0.04, -0.16, 0.62, -0.87, 0.59, 1.37, -1.01, -0.53, 0.67, 1.47, 0.28, 1.24, -0.25, 0.35, -2.44, -1.07, -1.85, 0.69, -0.21, 0.76, -0.38, -0.91, -0.98, -1.8, -0.15, -1.36, -0.01, -0.77, -1.4, -0.91, -0.96, -1.84, -0.77, -1.36, -1.55, -1.4, -0.76, -1.55, -1.59, -1.18, 1.12, -0.07, 0.39, -1.97, -1.46, -1.89, -0.06, -0.5, -1.1, -0.1, -0.22, -1.74, -0.4, -1.73, -0.48, -0.23, -1.61, -0.54, -1.0, -0.45, -1.26, -0.4, -2.64, -0.57, -1.82, -1.93, 0.48, -1.06, -0.4, -0.85, -0.82, -0.8, -1.95, -0.38, -0.26, -1.37, 0.15, -1.45, 0.37, -0.39, 0.42, -1.07, -0.48, -0.73, -0.96, -0.69, -0.14, -1.36, -1.85, -0.94, 0.9, -0.5], "report": "Means over 128 cells, each ± its standard error. Learned potentials melted, quenched and relaxed them, and r²SCAN relaxed their middles further.\nThreshold shift from the blank: −0.63 ± 0.08 V. Single cells scatter by 0.87 V, with quartiles of −1.15, −0.69 and −0.21 V.\nThat is a dipole of −0.23 ± 0.03 D for each added cation, counted positive where the hafnia's side is positive.\nFrom the stack with no layer, the shift would be −0.36 ± 0.08 V. The check against measurements didn't settle which zero is better.\nFormal ionic charges on the same atoms, with no electronic screening, would give −0.24 ± 0.33 V from the blank.\nIn 4 of the cells, HSE06 at fixed atoms moves the shift by −0.05 ± 0.02 V. That isn't included.\nNo measured shift was compared for Be.\nNo measured shift was compared for Ra.\nBe: effective coordination number 3.1, with Be–O bonds of 1.56 Å. Of its oxygens, 55% also bind Si and 47% Hf. Its depths have a standard deviation of 2.5 Å.\nRa: effective coordination number 6.1, with Ra–O bonds of 2.82 Å. Of its oxygens, 37% also bind Si and 70% Hf. Its depths have a standard deviation of 1.5 Å.\nAgainst the stack with no layer, Si–O–Si bridges change by −0.9 ± 0.2 a cell, and oxygens on just one Si by +1.9 ± 0.3. Against the blank, whose HfO₂ itself opens about two bridges, they change by +1.1 ± 0.2 and −2.2 ± 0.3.\nThickness added to the stack with no layer: +2.42 ± 0.02 Å. The melt was held 2.26 Å taller, by an assumed 31.1 Å³ for each added cation with its oxygen, so this thickness mostly repeats an input.\nGap of the whole slab: 4.79 ± 0.06 eV, against 5.09 in the blank. It is r²SCAN's mean of 3.79 eV, plus the 1.01 eV that HSE06 adds in 4 of the cells.\nIn r²SCAN the highest filled state lies 94% on O, with 16% in the two unmelted outer layers. In r²SCAN the lowest empty state lies 51% on O, 34% on Hf, 7% on Si, 6% on Ra, with 51% in the two unmelted outer layers. A state's shares are as our DFT code divides it among the atoms, and another division would give other shares.\nEnergy to take in a cation from BeO (space group 186, relaxed in r²SCAN in VASP) and RaO (space group 225, relaxed in r²SCAN in VASP): −0.64 ± 0.03 eV. It includes what the fast quench leaves in the glass.\nr²SCAN's root mean square force on the melted atoms was 0.38 eV/Å before it relaxed them. The largest force left in a cell has a median of 0.10 eV/Å, and is at most 1.06.", "run_times": ["melt and quench of 2 cells with the learned potential PET-MAD, 64 runs (160 atoms): 2,158 to 6,108 s each on 4 vCPUs (AMD EPYC, Intel Xeon).", "r²SCAN relaxation in our DFT code, 128 runs (160 atoms): 242 to 1,417 s each on 16 vCPUs (AMD EPYC, Intel Xeon).", "HSE06 single point in our DFT code, 4 runs (160 atoms): 644 to 973 s each on 16 vCPUs (AMD EPYC, Intel Xeon)."]}